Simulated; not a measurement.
{"formula": "MgBeSn2As4", "space_group": "I-4", "property": "point defect", "of": {"defect": "Sn on Mg's site"}, "method": {"name": "r²SCAN+rVV10 supercell at one k-point, searched from several starting structures in PBEsol, corrected for its size, and set against HSE06's band edges", "program": "VASP 6.6.1, with our DFT code for the band edges and the permittivity, and pydefect 0.10.1 for the correction"}, "notes": ["Charges from +2 to 0 were calculated, in a supercell of 48 atoms whose images lie 10.9 Å apart. There, at one mean-value k-point, away from Γ, VASP relaxed nine defect structures with PBEsol, and then, with r²SCAN+rVV10, the best at each charge that the defect held. A relaxation stops, often at its first step in the second functional, once it is predicted to gain under 4 meV more in the first or 8 meV in the second, and that gain is counted. One that runs out of steps may have up to 50 meV left. The size correction (after Kumagai and Oba) uses a static permittivity of 13.0 to 13.3 by axis.", "Only the nearest neighbours are listed, so longer bonds may be left out.", "The remaining notes are on the crystal's structure and ground state.", "With spin–orbit coupling a gap in r²SCAN+rVV10 is usually too narrow, so it needn't be nearer the real one than the gap without."], "caution": "Some of these results are doubtful; see the notes after them.", "structure": {"cell": {"a": 5.787, "c": 11.729}, "sites": [["Mg", "2a", 0, 0, 0], ["Be", "2c", 0, 0.5, 0.25], ["Sn", "2b", 0, 0, 0.5], ["Sn", "2d", 0, 0.5, 0.75], ["As", "8g", 0.2217, 0.273, 0.1341]], "relaxed_in": "r²SCAN+rVV10", "starting_structure": "a calculated one from the Open Quantum Materials Database"}, "values": {"host_band_gap_eV": 1.27, "stable_charges": [2, 1, 0], "further_charges_may_be_stable": true, "transition_levels": [{"charges": "+2/+1", "above_valence_band_eV": 1.12, "below_conduction_band_eV": 0.14}, {"charges": "+1/0", "above_valence_band_eV": null, "below_conduction_band_eV": null}], "formation_energy_with_fermi_level_at_valence_band_top_eV": {"+2": -0.8, "+1": 0.32, "0": null}, "formation_energy_with_fermi_level_in_mid_gap_eV": 0.47, "growth_for_these_energies": {"favours_the_defect": "most", "chemical_potentials_from_elements_at_0_K_eV": {"Sn": -0.07, "Mg": -1.32}, "in_equilibrium_with": ["the phases into which the crystal would decompose, in its place", "solid MgSnAs₂ from the Materials Project", "solid SnAs from the Materials Project"]}, "opposite_growth": {"chemical_potentials_from_elements_at_0_K_eV": {"Sn": -0.22, "Mg": -1.26}, "in_equilibrium_with": ["the phases into which the crystal would decompose, in its place", "solid MgSnAs₂ from the Materials Project", "solid Mg₃As₂ from the Materials Project", "solid MgAs₄ from the Materials Project"], "adds_to_formation_energy_eV": 0.21}, "unpaired_electrons": {"+2": 0, "+1": 1}}, "ground_state": {"method": "r²SCAN+rVV10", "program": "our DFT code", "energy_above_hull_meV_per_atom": 23, "magnetic_order": "none"}, "notes_on_the_results": {"notes": ["Aligned by the mean electrostatic potential, HSE06's valence-band top lies 0.18 eV below r²SCAN+rVV10's, and its conduction-band bottom 0.17 eV above r²SCAN+rVV10's, whose gap is 0.91 eV with the supercell's settings. These values leave out spin–orbit coupling, which narrows the ground state's gap by 0.10 eV. Unless it is said below, a deep level stays put while those edges move, so its depth changes by that edge's shift.", "The level (+1/0) isn't given: a further electron may well be held like the one before it, but this method can't show how deeply. It isn't known whether the defect can turn negative. At a charge of +1 the electron has a wide orbital made of the band's own states, so that electron's energy is counted from the conduction-band bottom, and moves with it from r²SCAN to HSE06.", "At a charge of +2, it has 4 As at 2.63 Å, where Mg had 4 As at 2.57 Å. At a charge of +1, with one unpaired electron and 38% of the atoms' spin on two Sn and two As, it has 4 As at 2.63 Å, where Mg had 4 As at 2.57 Å.", "These energies put the crystal 23 meV per atom above its competing phases of other formulas, which is within the functional's error, so it is taken as level with them, which narrows the chemical potentials' range or fixes them.", "These further numbers aren't settled. By r²SCAN+rVV10's own states, at +2, +1 and 0, (+1/0) lies 0.04 eV inside the conduction band. A carrier in a wide orbital is counted from its band edge there, and moves with it from r²SCAN to HSE06. The energy of an electron in a wide orbital depends on the cell. At its one k-point, the perfect crystal's lowest empty level lies 0.43 eV above the conduction-band bottom. At a charge of +1 the search for a trapped electron found one that is bound by 0.27 eV, but only 18% of it lies on its leading atom. The distortion that traps the electron costs 0.34 eV, so that its light would peak at 0.66 eV.", "These numbers aren't settled, and are only for information. With the Fermi level at the valence-band top, the formation energy came out at 1.58 eV or less at a charge of 0. A bound isn't a run's energy, but that of the next charge with a weakly bound carrier added.", "With the Fermi level less than 0.40 eV above the valence-band top its energy is below zero, so it would form until it had pushed the Fermi level back.", "The remaining notes are on the crystal's structure and ground state.", "At its size, the gap in r²SCAN+rVV10 is typically 20 to 40% too narrow, by our tests, and can be under half the real one."], "on_the_method": {"known_error": "This sort of defect wasn't checked systematically, but donors' levels deeper than 0.1 eV were 0.4 eV from measured ones on average, and anion vacancies' 0.6 eV; formation energies were 0.5 eV off for Schottky and Frenkel pairs, nearly all in halides, and a like calculation of neutral oxygen vacancies was 0.8 eV off."}}, "run_times": {"this_property": ["Our DFT code, r²SCAN single point, 2 runs (8 atoms): 7 s (200 k-points) and 8 s (4×4×4 k-mesh) on 4 vCPUs.", "Our DFT code, r²SCAN single point with band energies, 2 runs (8 atoms, 128 k-points): 10 s (bands at 8 k-points) and 16 s (bands at 97 k-points) on 4 vCPUs.", "Our DFT code, HSE06 single point with band energies (8 atoms, 75 k-points, bands at 2 k-points): 49 s on 16 vCPUs (AMD EPYC).", "Our DFT code, r²SCAN single point with band energies (8 atoms, 5×5×5 k-mesh, bands at 4 k-points): 8 s on 4 vCPUs (Intel Xeon 6975P-C).", "Our DFT code, r²SCAN DFPT Γ-point phonons, permittivity and Born charges with their ground state (8 atoms, 128 k-points, 9×9×9 k-mesh for the density and further k-points of its own for the field's response): 9.2 min on 4 vCPUs (Intel Xeon Platinum 8259CL).", "pydefect, finite-size charge corrections, 11 runs: 2 to 3 s each on 4 vCPUs (AMD EPYC), summing to 28 s.", "Its runs, timed or not, include those on the perfect crystal, and any on an element, but not those behind its hull of competing phases."]}}